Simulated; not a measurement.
{"step": "Ni(CH2CHCH2)2* → Ni(CH2CHCH2)(CH2CHCH)* + H*", "covered_by": "CH2CHCH2*, 3 in the cell, or 2.9 a nm²", "face": "δ-Ni₂Si(100)", "about": "Part of a network of reactions for the thermal atomic layer deposition of Ni2Si on itself. The slab was cut from the crystal at rev-vdW-DF2's lattice (a = 5.016, b = 3.715, c = 7.040 Å), and is 6.9 Å thick, with its lowest 44% of atoms held and Ni outermost. In rev-vdW-DF2 it had the lowest surface energy, by only 1 to 3%, of 57 endings of 9 low-index faces that aren't polar, each in its smallest cell, at chemical potentials midway between those of the film's equilibria with its two neighbouring solids. In rev-vdW-DF2's tests of this slab with Cl, CO and an adatom, a finer k-mesh than the energies' moved an energy of adsorption by up to 0.007 eV (0.5%), a wider cell (where the site was the same) by 0.009 eV (0.7%), and more held layers by 0.07 eV (5.0%), where the percentages are of those energies' mean size. The film is taken to be this form of the crystal, though it may grow in another, or be amorphous.", "method": "Plane-wave PAW DFT in our DFT code. rev-vdW-DF2 made the structures and vibrations, from starts that learned potentials proposed, and r²SCAN+rVV10, optB88-vdW and RPBE are single points on those structures. optB88-vdW is close kin to rev-vdW-DF2, so their agreement shows little. RPBE has no dispersion, so it binds large fragments too weakly, to the slab and to each other. A star marks what is adsorbed. Energies are electronic, with no zero-point energy unless they say so. PET-MAD ran with D3 dispersion. The slab is Ni48Si24, with its lowest 32 atoms held, in a cell of 1.05 nm² by 25 Å, with a dipole correction. Its k-mesh is 2×2 shifted for structures and 3×3 for energies, which are extrapolated from a Gaussian smearing of 0.2 eV. Each energy had a search for lower electronic states. rev-vdW-DF2's also tested for a magnet, and the other methods have spin only where it found one. In a bond or a structure the slab's atoms are marked (s) and the layer's (l), and z is from the slab's highest atom under the layer alone. Atoms count as bonded within 1.22 times the sum of their covalent radii plus 0.1 Å, and hollows of different stacking aren't told apart. Wavenumbers are with the slab held still, so by the reduced mass the stretch of a bond to one of its atoms is too low, by up to about half where that atom is much the lighter. The layer is held still too, so the stretch of a heavy atom's bond to one of its light atoms can be several times too low. The layer's copies are spectators, and whatever the equation names is added to them. Every structure has that same count, which stay whole on the slab but are arranged anew, and its energy is taken against the layer alone, as its own search arranged it, which needn't be the lowest way. What is added can squeeze the spectators into the rest of a small cell, which can cost more than on a wide face at this coverage. Only a metal atom that is added, bare or in a complex, may bond to spectators, and not if one of its ligands is their like. Any other bond to one counts as another species, and so as another step. Whether such a layer would form, or last at a process's temperature, isn't tested here. Each reactant and product is at its lowest found, in a cell of its own with the whole layer. But Ni(CH2CHCH2)2* was sought by landing the free molecule, so a lower form may lie behind a barrier. A path may pass through such a form, and the values still count from the given one.", "the_layer_alone_in_rev-vdW-DF2": {"copies_by_their_bonds": {"C to 1 Ni (×3)": 3}}, "search": "The learned potential PET-MAD began 18 scans and 40 guesses with the bonds half made, tried tops in 80 further arrangements of the spectators, and refined the lowest. DFT tried 3 of its lowest paths, and a lower one may exist. Moves between sites, of the spectators too, are taken to be faster than the step.", "known_errors": ["Against 15 barriers of small molecules on Ru, Rh, Ir and NiAl, derived from measurements (three are those of functionals that match molecular beams, one of them RPBE), the mean absolute error was 0.41 eV (46% of the mean size) in rev-vdW-DF2, 0.50 (55%) in r²SCAN+rVV10, 0.35 (39%) in optB88-vdW and 0.16 (18%) in RPBE. On average rev-vdW-DF2 put the 7 from the gas 0.56 eV (77%) too low, the 5 splittings on the surface 0.29 eV (31%) too low and the 3 recombinations 0.28 eV (22%) too high. In rev-vdW-DF2, 29 differences between them of over 0.2 eV (0.87 on average) were 58% off, and 86% had the right sign. So rev-vdW-DF2 missed our pass mark (0.2 eV and 25%, with differences under 50% off and 85% right in sign). RPBE met it. Trends between faces are barely tested. No measured case had a halogen, a precursor or a large ligand, or was on Mo or a silicide.", "In all 26 whole reactions that were checked against tabulated enthalpies (of metal halides, carbonyls and RuO₄), all four methods put the way from the gaseous precursor to the film too far uphill, by a mean 1.6 to 1.9 eV a molecule (47% to 57% of the mean size). Their spread doesn't show this error, and how it's shared among the steps is unknown.", "That check is of clean faces. Among spectators only two values were checked, water's binding among O on Ru and CO's barrier to burning among O on Rh (with 0.44 of a layer, against the measured 0.5), and the mean absolute error was 0.18 eV (20% of the mean size) in rev-vdW-DF2, 0.33 (37%) in r²SCAN+rVV10, 0.18 (21%) in optB88-vdW and 0.27 (30%) in RPBE. These are too few for a pass.", "A lower arrangement may exist. A fragment that is no step's reactant has seldom had such a start.", "Of 161 random states and tops on covered faces, a search twice as long from another seed found one lower by over 0.1 eV for 29 (18%), by 1.12 eV at most, and only a higher one for 25. It found one for 1 of the 2 that had none.", "In 14 random cases with no spin in the narrower cells, VASP's r²SCAN+rVV10 gave the saddles' heights over their two ends within 0.008 eV of this program's on average (1.0% of their mean size), and 0.04 eV at worst."], "outcome": "The top is a saddle that was converged on DFT's forces, with a negative curvature along its mode. DFT relaxations from its two sides gave the structures before and after it. Those could stop at 0.05 eV/Å, so either may be a shelf and no true minimum.", "top_above_the_reactants_eV": {"covered": {"rev-vdW-DF2": 0.81, "r²SCAN+rVV10": 0.68, "optB88-vdW": 0.99, "RPBE": 1.04, "range": "0.36 eV, 41% of their mean size (0.31 eV without RPBE)"}, "clean": {"rev-vdW-DF2": 0.75, "r²SCAN+rVV10": 0.75, "optB88-vdW": 0.83, "RPBE": 0.82}}, "top_above_the_free_molecule_eV": {"covered": {"rev-vdW-DF2": -0.03, "r²SCAN+rVV10": -0.34, "optB88-vdW": 0.07, "RPBE": 2.38, "range": "2.72 eV, 386% of their mean size (0.41 eV without RPBE)", "signs": "differ"}, "clean": {"rev-vdW-DF2": -2.29, "r²SCAN+rVV10": -2.61, "optB88-vdW": -2.1, "RPBE": -0.55}}, "rise_of_the_top_from_the_clean_face_eV": {"rev-vdW-DF2": 2.27, "r²SCAN+rVV10": 2.28, "optB88-vdW": 2.17, "RPBE": 2.93, "range": "0.76 eV, 32% of their mean size (0.11 eV without RPBE)", "signs": "agree"}, "entrance": "PET-MAD pressed the molecule through the layer onto the slab and lifted it off in several ways, and DFT relaxed only the highest point of the lowest one or two, with the height of its centre held and springs that keep its bonds from stretching far, which can raise it. A point whose layer then moved by over 0.8 Å is passed over, so the easiest way in may be lower. It lay 2.5 Å from the slab, and at 0.09 eV against the free molecule in rev-vdW-DF2. So no clear barrier over the gas was seen, but the potential may hide one further in. The layer moved by up to 0.7 Å in that relaxation, so a point further in may lie higher.", "rates": {"about": "By transition-state theory, at kT/h over the highest in free energy of the top and the two sides, with no tunnelling, diffusion or count of equivalent paths. Where two fragments meet, a constant is per site, and is to be multiplied by both coverages. The adsorbate's atoms vibrate harmonically on a rigid slab, with imaginary modes and those under 50 cm⁻¹ raised to that, which understates the entropy of what is loosely bound. They leave out the layer's own vibrations and the entropy of its arrangements. The products apart have no energy here, so no rise to them is counted.", "°C": [200, 300, 400], "forward": {"rev-vdW-DF2_zero_point_change_to_the_top_eV": -0.15, "rev-vdW-DF2_prefactor_over_the_top_at_300_°C_per_s": "5.7e+11", "log10_rate_constant_per_s": {"rev-vdW-DF2": [4.6, 5.9, 6.8], "r²SCAN+rVV10": [6.1, 7.1, 7.8], "optB88-vdW": [2.7, 4.3, 5.4], "RPBE": [2.2, 3.9, 5.1], "range": [3.9, 3.2, 2.7], "range_without_RPBE": [3.4, 2.8, 2.4]}}, "from_the_gas": {"about": "Of an ideal gas that is trapped at every collision, and then either leaves or takes this step, on 15 sites a nm². It assumes a free way to where the path begins, which may be a ready hole in the layer, so the real chance may be orders of magnitude lower.", "collisions_per_site_and_s_at_10_Pa": [6800.0, 6200.0, 5700.0], "log10_chance_per_collision_if_the_way_in_is_free": {"rev-vdW-DF2": [-4.9, -5.0, -5.1], "r²SCAN+rVV10": [-1.7, -2.4, -2.8], "optB88-vdW": [-6.0, -5.9, -5.9], "RPBE": [-30.6, -26.2, -23.1], "range": [28.9, 23.8, 20.3], "range_without_RPBE": [4.3, 3.5, 3.1]}}}, "in_rev-vdW-DF2": {"apart": {"Ni(CH2CHCH2)2*": "Ni to 3 Ni and 2 Si; C to 1 Ni (×2)", "H*": "H to 2 Ni"}, "along_the_path": {"before": {"eV_against_the_top_on_the_structures_mesh": -0.52, "parting_C7–H9_Å": 1.14, "bonded": "Ni to 3 Ni and 1 Si; C to 1 Ni (×4); H to 1 Ni"}, "top": {"eV_against_the_top_on_the_structures_mesh": 0.0, "parting_C7–H9_Å": 1.78, "bonded": "Ni to 3 Ni and 1 Si; C to 1 Ni (×4); H to 1 Ni"}, "after": {"eV_against_the_top_on_the_structures_mesh": -0.2, "parting_C7–H9_Å": 2.45, "bonded": "Ni to 3 Ni and 1 Si; C to 1 Ni (×4); H to 2 Ni"}}, "at_the_top": {"bonds_to_the_slab_Å": {"Ni1–Si(s)": [2.3], "Ni1–Ni(s)": [2.47, 2.55, 2.67], "C2–Ni(s)": [2.08], "C7–Ni(s)": [1.89], "H9–Ni(s)": [1.48], "C13–Ni(s)": [2.13], "C15–Ni(s)": [2.03]}, "own_bonds_Å": {"Ni1–C2": 2.21, "Ni1–C5": 2.0, "C2–C5": 1.45, "Ni1–C7": 2.0, "C5–C7": 1.42, "Ni1–C10": 1.99, "C10–C13": 1.43, "C13–C15": 1.42}, "bader_charge_e": -0.42, "bader_charges_e": {"Ni1": 0.32, "C2": -0.21, "C5": -0.09, "C7": -0.24, "C10": -0.12, "C13": -0.1, "C15": -0.15}, "work_function_eV": {"the_layer_alone": 4.24, "with_it": 3.83}, "wavenumbers_cm-1": "680i 98 121 129 147 165 176 218 220 316 330 364 421 430 440 470 493 506 526 679 715 726 828 871 897 904 941 959 964 980 998 1034 1153 1204 1215 1229 1365 1369 1370 1434 1468 1878 2738 2978 2992 3011 3026 3040 3051 3072 3125", "to_the_nearest_spectators_Å": ["H14–H(l) 1.72", "C5–H(l) 2.31", "Ni1–H(l) 2.45"], "structure_Å": "Ni1 0.00 0.00 1.18; C2 2.15 -0.04 1.69; H3 3.04 -0.55 1.23; H4 2.48 0.86 2.21; C5 1.26 -0.89 2.45; H6 1.16 -0.72 3.53; C7 0.42 -1.85 1.83; H8 -0.24 -2.43 2.48; H9 0.92 -3.22 0.80; C10 -0.98 0.61 2.79; H11 -0.35 1.39 3.25; H12 -1.13 -0.26 3.44; C13 -2.12 1.05 2.06; H14 -2.17 2.13 1.87; C15 -3.22 0.22 1.74; H16 -3.20 -0.80 2.15; H17 -4.22 0.65 1.63; Si(s) -0.01 0.20 -1.11; Ni(s) 2.16 -0.08 -0.39; Ni(s) 0.45 -2.10 -0.05; Ni(s) -2.22 0.49 0.01; H(l) -3.71 2.74 2.37; H(l) 2.78 -2.47 1.72; H(l) -0.09 2.44 1.04"}}, "notes": ["The two faces' tops are bound in unlike ways, so their difference includes a change of path.", "In RPBE the reactant lies above the free molecule at this structure, so barriers and rates from that state mean little there."], "run_times": ["a search for a fragment's layers with the learned potential PET-MAD (152 atoms): 7,235 s on 16 vCPUs (AMD EPYC).", "anneals by molecular dynamics, and relaxations with a learned potential, and not DFT (96 atoms): 108 s on one shared H100.", "relaxations with a learned potential, and not DFT (96 atoms): 2 s on one shared H100.", "rev-vdW-DF2 relaxation of a slab in our DFT code, 5 runs (96 atoms): 134 to 288 s each on 16 vCPUs (AMD EPYC).", "rev-vdW-DF2 single point on a slab in our DFT code, with a search for lower electronic states, 3 runs (96 to 113 atoms): 38 to 431 s each on 16 vCPUs (AMD EPYC).", "a search for a fragment's poses with the learned potential PET-MAD (89 atoms): 1,311 s on 16 vCPUs (AMD EPYC).", "a search for a step's saddles with the learned potential PET-MAD, 2 runs (89 to 113 atoms): 1,072 to 1,255 s each on 16 vCPUs (AMD EPYC).", "a search for a fragment's poses among spectators with the learned potential PET-MAD (113 atoms): 1,464 s on 16 vCPUs (AMD EPYC).", "rev-vdW-DF2 search for a saddle and its ends in our DFT code, with the learned potential PET-MAD choosing the steps (113 atoms): 718 s on 16 vCPUs (AMD EPYC).", "r²SCAN+rVV10 single point on a slab in our DFT code, with a search for lower electronic states, 2 runs (96 to 113 atoms): 183 to 194 s each on 16 vCPUs (AMD EPYC).", "optB88-vdW single point on a slab in our DFT code, with a search for lower electronic states, 2 runs (96 to 113 atoms): 65 to 72 s each on 16 vCPUs (AMD EPYC, Intel Xeon).", "RPBE single point on a slab in our DFT code, with a search for lower electronic states, 2 runs (96 to 113 atoms): 37 to 63 s each on 16 vCPUs (AMD EPYC).", "rev-vdW-DF2 force constants of an adsorbate by finite differences in our DFT code, 3 runs (113 atoms): 498 to 860 s each on 16 vCPUs (AMD EPYC, Intel Xeon)."]}